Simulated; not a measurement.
{"formula": "Ti6Si2B", "space_group": "P-62m", "property": "dilute substitutional solute", "of": {"solute": "O", "on_the_site_of": "B"}, "method": {"name": "r²SCAN supercell, relaxed in a fixed cell and corrected for its strain", "program": "dft", "known_error": "In pure non-magnetic metals, plain r²SCAN missed 22 measured heats of solution by 0.13 eV on average and up to 0.5, 32 changes of volume by 0.6 Å³ and up to 3.8, with transition metals' the worst, and 18 bindings with a vacancy by 0.07 eV and up to 0.2, and all three heats at saturation were 0.3 to 0.7 eV too high; no compound was checked."}, "notes": ["One atom of O took the place of one of B in a supercell of 54 atoms that repeats every 9.5 Å, and the atoms were relaxed in the fixed cell."], "structure": {"cell": {"a": 6.771, "c": 3.305}, "sites": [["Ti", "3f", 0.2386, 0, 0], ["Ti", "3g", 0.5998, 0, 0.5], ["Si", "2c", "1/3", "2/3", 0], ["B", "1b", 0, 0, 0.5]], "relaxed_in": "r²SCAN", "starting_structure": "a measured one from the Crystallography Open Database"}, "values": {"replaces": "B", "heat_of_solution_from_its_element_eV": -4.67, "chemical_potential_of_the_replaced_atom_for_that_heat_from_its_element_eV": -1.97, "heat_of_solution_at_saturation_eV": 1.39, "change_of_volume_Å3_per_solute_atom": -2.0}, "ground_state": {"method": "r²SCAN", "program": "dft", "energy_above_hull_meV_per_atom": 0, "magnetic_order": "none"}, "notes_on_the_results": {"notes": ["Its heat of solution on B is −4.67 eV, counted from O₂ molecules, so dissolving it gives off heat. That is for the growth of the host that favours the solute most, with a chemical potential, counted from the element at 0 K, of −1.97 eV for B, in equilibrium with elemental Ti and solid Ti₂Si (structure by analogy). At saturation the heat on B is 1.39 eV, with chemical potentials, counted from the elements at 0 K, of −5.77 eV for O and −1.67 eV for B, in equilibrium with solid TiB from the Materials Project, solid Ti₃O from the Materials Project and solid Ti₅Si₃ from the Materials Project. The higher the heat at saturation, the less dissolves there. The other elements' sites weren't calculated, and may be cheaper.", "Relaxing moves the nearest atoms: 9 Ti by between 0.09 Å inwards and 0.20 Å outwards. The O ends 0.76 Å off the site, and as nearest neighbours has 5 Ti at 2.07 to 2.12 Å. By the cell's stress and the host's bulk modulus, each atom of O would shrink the crystal by 2.0 Å³, or 13% of a mean atom's volume. This state has no moments, and no run started with one on the solute.", "No site between the atoms was calculated. The cell was relaxed again after the O had been pushed 0.3 Å off its place, so that no symmetry could hold it. That lowered the cell's energy by 0.32 eV for the lone O on B, and the results above are for that form. A lower form may still have been missed. Zero-point motion and the entropy of vibrations are left out."]}, "run_times": {"this_property": ["Choice of a supercell: 3 s on 16 vCPUs (AMD EPYC).", "r²SCAN single point, 7 runs: from 26 s (9 atoms, 1,050 k-points) to 3.5 min (54 atoms, 175 k-points) on 16 vCPUs (AMD EPYC), summing to 9.1 min.", "r²SCAN relaxation in a fixed cell, 4 runs (54 atoms, 3×3×3 k-mesh): from 24 s (5 steps) to 72 s (7 steps) on 16 vCPUs (AMD EPYC), summing to 2.9 min.", "Together these used 3.2 vCPU-hours.", "Its runs, timed or not, include those on the perfect crystal, but not any shared ones behind its elements' energies and its competing phases."]}}